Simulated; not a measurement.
{"formula": "GaTe", "space_group": "C2/m", "property": "the optical frequencies, with the atoms that move in each", "method": {"name": "lattice dynamics at Γ, starting from the crystal as relaxed in r²SCAN0", "program": "our DFT code", "run_in": "r²SCAN0", "as_run": ["Our DFT code calculated the vibrations at Γ by perturbation theory in r²SCAN0, for the relaxed crystal. The force constants come from a coarser k-mesh than usual, and are corrected by the change that r²SCAN shows between the two."], "in_general": "The harmonic frequencies at the zone centre of the primitive cell are calculated in the ground state's own method and magnetic order, for a metal or an insulator. They leave out the longitudinal shift, anharmonicity and the rest of the zone, so they can't show that a crystal is stable. Against 15 or more crystals' measurements, r²SCAN's and HSE06's highest frequency was typically 2 or 3% off, more if soft. Our DFT code gives the force constants, or VASP the forces on displaced atoms, from which our own scripts take them. The scripts impose the crystal's symmetry and the acoustic sum rule, and find the modes."}, "notes": ["Our DFT code calculated the vibrations at Γ by perturbation theory in r²SCAN0, for the relaxed crystal. The force constants come from a coarser k-mesh than usual, and are corrected by the change that r²SCAN shows between the two."], "values": {"lowest_optical_vibration_at_Γ_in_cm⁻¹": 42, "highest_vibration_at_Γ_without_the_longitudinal_shift_in_cm⁻¹": 293}, "structure": {"cell": {"a": 18.273, "b": 4.076, "c": 10.816, "beta": 107.88}, "sites": [["Ga", "4i", 0.0623, 0, 0.0834], ["Ga", "4i", 0.263, 0, 0.6954], ["Ga", "4i", 0.3604, 0, 0.586], ["Te", "4i", 0.0451, 0, 0.3207], ["Te", "4i", 0.3338, 0, 0.3322], ["Te", "4i", 0.3492, 0, 0.9421]], "relaxed_in": "r²SCAN0", "starting_structure": "a measured one from the Crystallography Open Database"}, "notes_on_the_results": {"notes": ["Optical vibrations at Γ in cm⁻¹, each with the element that has the largest share of its kinetic energy: 42 (66% Te), 45 (65% Te), 46 (62% Te), 55 (64% Te), 56 (70% Te), 59 (63% Te), 69 (66% Te), 69 (68% Te), 73 (63% Te), 78 (59% Te), 93 (82% Te), 97 (60% Te), 111 (93% Te), 117 (92% Te), 119 (97% Te), 148 (50% Ga), 157 (58% Te), 165 (58% Ga), 168 (66% Ga), 171 (63% Ga), 173 (64% Ga), 175 (64% Ga), 180 (64% Ga), 180 (65% Ga), 182 (71% Ga), 203 (72% Ga), 212 (69% Ga), 216 (76% Ga), 220 (73% Ga), 222 (81% Ga), 276 (96% Ga), 284 (95% Ga), 293 (94% Ga). In a polar crystal these are the transverse frequencies.", "Each element's frequency in cm⁻¹, if one of its atoms moved in every primitive cell, all in step, with the other atoms held, as a root mean square over sites and directions: Ga 183 and Te 119. The root mean square of all the frequencies at Γ, with the three acoustic ones as zero, is 154 cm⁻¹."]}, "run_times": {"this_calculation": ["Our DFT code, r²SCAN0 DFPT Γ-point phonons with their ground state (12 atoms, 15 k-points): 33 min on 32 vCPUs (AMD EPYC).", "Our DFT code, r²SCAN DFPT Γ-point phonons with their ground state, 2 runs (12 atoms): 8.2 min (15 k-points) and 29 min (60 k-points) on 16 vCPUs (Intel Xeon).", "Together these used 28 vCPU-hours."]}}